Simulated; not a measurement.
{"material": "amorphous Ge₃₆S₆₄", "nominal_atomic_percent": {"Ge": 36.0, "S": 64.0}, "how_its_cells_were_made": "A learned potential (a NEP) cooled 6 melts of about 100 atoms (starting temperature 1200 K) at 0.7 K/ps, under 0.3 GPa, and another, PET-MAD, annealed them. VASP, in r²SCAN+rVV10 without spin, then relaxed each glass's atoms and volume at 0 K. The melts were cooled under a load, which was chosen to bring six trial glasses near their measured densities. So fast a quench leaves more disorder than a real glass has, and the composition may really crystallise or unmix.", "cell": "Number 4 of 6. One cell's values scatter about the glass's.", "atoms_in_the_cell": {"Ge": 36, "S": 64}, "structure": {"method": "A learned potential's quench, last relaxed in r²SCAN+rVV10 by our DFT code.", "cubic_cell_side_angstrom": 14.226, "positions_angstrom": {"Ge": [[0.42, 10.11, 3.08], [4.29, 9.14, 12.39], [4.04, 0.17, 11.39], [12.45, 5.17, 11.58], [1.23, 1.97, 2.03], [9.31, 6.93, 11.27], [2.77, 2.28, 8.86], [7.08, 1.85, 11.75], [5.59, 6.83, 0.38], [9.43, 3.48, 4.63], [5.27, 13.41, 3.3], [0.56, 10.76, 6.35], [13.89, 2.16, 10.56], [5.34, 0.15, 8.32], [7.34, 5.76, 6.26], [13.24, 8.39, 0.47], [1.54, 1.41, 13.41], [12.23, 2.59, 2.8], [4.0, 11.0, 1.05], [11.24, 10.64, 2.19], [14.0, 9.53, 8.9], [8.5, 12.87, 1.86], [6.48, 8.91, 6.83], [7.14, 11.58, 7.76], [7.64, 1.61, 3.17], [8.73, 14.09, 9.64], [5.02, 6.01, 11.4], [13.61, 4.85, 0.43], [6.1, 7.65, 3.65], [12.09, 8.56, 11.5], [4.34, 5.35, 8.11], [7.95, 9.54, 1.28], [2.41, 7.6, 9.99], [10.18, 5.22, 0.56], [10.68, 2.0, 10.52], [1.83, 13.08, 4.02]], "S": [[0.94, 8.54, 1.6], [12.18, 6.64, 1.4], [2.93, 2.39, 0.64], [7.34, 12.55, 3.73], [6.56, 13.44, 6.72], [4.9, 11.1, 13.12], [5.85, 0.07, 12.6], [4.69, 13.22, 1.22], [8.04, 6.89, 4.42], [3.85, 12.37, 4.69], [9.71, 9.07, 2.54], [5.31, 4.79, 6.17], [14.19, 0.77, 0.65], [5.45, 10.23, 8.27], [7.84, 3.82, 3.06], [3.73, 7.94, 14.19], [12.69, 10.43, 10.46], [11.38, 4.33, 4.12], [8.16, 11.95, 9.69], [10.65, 12.76, 2.49], [8.17, 0.73, 1.17], [11.51, 6.9, 10.09], [5.82, 4.8, 9.72], [10.2, 8.7, 12.59], [1.0, 12.09, 2.19], [4.2, 13.01, 9.63], [5.09, 6.09, 2.43], [12.89, 9.77, 6.99], [0.91, 1.1, 9.0], [9.06, 0.4, 11.78], [2.79, 5.93, 11.41], [7.62, 7.72, 0.02], [0.3, 7.38, 9.31], [6.99, 1.36, 9.29], [2.57, 9.54, 11.06], [8.14, 10.29, 6.25], [9.24, 1.24, 4.69], [3.96, 2.31, 10.76], [5.84, 8.08, 11.19], [3.69, 7.49, 8.16], [12.36, 10.44, 0.29], [7.42, 7.21, 7.92], [6.18, 9.65, 2.63], [2.18, 13.75, 12.44], [8.13, 11.44, 0.16], [0.91, 3.12, 12.15], [3.99, 1.46, 7.18], [2.35, 4.34, 8.18], [12.8, 3.86, 9.63], [4.88, 8.31, 5.37], [13.92, 7.92, 12.65], [0.15, 3.82, 2.71], [10.13, 4.96, 12.43], [1.65, 9.55, 4.83], [0.37, 12.87, 5.7], [10.41, 0.58, 8.52], [5.76, 5.03, 13.28], [12.56, 10.0, 3.84], [1.59, 10.69, 8.32], [5.51, 1.35, 3.77], [12.48, 0.74, 11.41], [1.83, 1.1, 3.98], [11.72, 3.41, 0.53], [8.94, 4.3, 6.67]]}}, "density": {"method": "The volume that VASP's r²SCAN+rVV10 gave after the learned potential's quench.", "known_error": "It was about 4% under the measured density in 32 chalcogenide glasses and films.", "g_per_cm3": 2.69}, "thermal_conductivity": {"method": "Calculated by the harmonic theory of Allen and Feldman, in r²SCAN+rVV10 without spin, by our plane-wave PAW DFT code. That relaxed the cell's atoms again at its volume, to 0.003 eV/Å, and found its force constants by perturbation theory, at 300 eV and Γ. They were interpolated to 4×4×4 wavevectors, with the long-ranged forces of the Born charges. A mode's diffusivity sums its couplings to the others by the heat flux, and we gave that sum's delta function a Gaussian's standard deviation of 0.61 meV, which is four spacings of the lower half of the modes. The modes have Bose–Einstein statistics, and the structure is frozen at every temperature. Anharmonicity, the long free paths of sound waves, any electrons' heat and a film's interfaces are left out.", "known_error": "It usually reads low, and it failed its check on changes. For about 35 chalcogenide glasses and films at room temperature, it gave a median of about 0.75 of the measured value, and 0.6 to 1.15 for eight in ten. Most bulk selenides read about 0.7, as did Ge₂Sb₂Te₅, the best-measured film, while one laboratory's films and two Te-rich glasses mostly read high. It followed the changes among bulk Ge–Ga–Se glasses, but among like tellurides it did worse than assuming none. Other temperatures are unchecked, and many such glasses soften or crystallise below 600 K.", "at_300_k_w_per_m_k": 0.217, "along_x_y_and_z_at_300_k_w_per_m_k": [0.219, 0.205, 0.228], "by_temperature_w_per_m_k": {"100 K": 0.169, "150 K": 0.192, "200 K": 0.205, "250 K": 0.213, "300 K": 0.217, "400 K": 0.222, "500 K": 0.225, "600 K": 0.227}}, "dielectric_response": {"method": "Perturbation theory in r²SCAN+rVV10 by our DFT code, on one shifted k-point, with the ions' part from the harmonic modes at Γ. One soft mode can dominate that part in a cell.", "known_error": "These weren't checked against measurements, and defect levels in a quenched cell's gap can inflate them. In 99 chalcogenide cells the electronic constant was a median 6% above that of a method in VASP, and the static one 9%.", "electronic_dielectric_constant": 4.42, "static_dielectric_constant": 6.71, "mean_born_charges_e": {"Ge": 2.38, "S": -1.34}}, "run_times": ["r²SCAN+rVV10 relaxation, perturbation theory with a field and Allen–Feldman sums in our DFT code (100 atoms): 711 s on 16 vCPUs (AMD EPYC)."]}